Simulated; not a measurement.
{"formula": "GaRhS3", "space_group": "Pnma", "property": "Seebeck coefficient against doping and temperature", "of": {"carriers": "holes"}, "method": {"name": "Boltzmann equation at a constant relaxation time, on HSE06's bands with spin–orbit coupling, as our own script fitted them to its levels and r²SCAN's", "program": "The DFT code and BoltzTraP2 26.3.1", "known_error": "In our only tests with gaps over 1 eV in r²SCAN, on three oxides and TiCoSb, whose gaps reach 2.2 eV, it fell short of all 14 measured coefficients, typically by a third."}, "notes": ["BoltzTraP2 interpolated the bands from 304 k-points that symmetry leaves distinct, and misses further points near the edges by about 2 meV.", "Each mass is that of one parabolic band with as many holes and the same conductivity or Seebeck coefficient.", "The values without an axis are for grains of all orientations side by side.", "While one sign of carrier conducts, the coefficient depends on how the relaxation time changes with energy, and not on its length. The second set of values has scattering in proportion to the density of states, which in doped crystals missed measurements by more, nearly always falling short, and sometimes had the wrong sign.", "Doping only moves the Fermi level in the static crystal's bands, which is crude at 10²¹ per cm³. Phonon drag and polarons are left out, and whether the crystal can be so doped or so heated isn't calculated.", "The remaining notes are on the crystal's structure and ground state.", "The gap in r²SCAN is typically 20 to 30% too narrow, by our tests."], "caution": "Some of these results are doubtful; see the notes after them.", "structure": {"cell": {"a": 9.698, "b": 3.613, "c": 11.928}, "sites": [["Ga", "4c", 0.2435, 0.25, 0.204], ["Rh", "4c", 0.4058, 0.25, 0.8928], ["S", "4c", 0.2586, 0.25, 0.3941], ["S", "4c", 0.3997, 0.25, 0.6901], ["S", "4c", 0.4351, 0.25, 0.0913]], "relaxed_in": "r²SCAN", "starting_structure": "a guess, made by putting other elements into another crystal's structure, and relaxing or resizing it with learned potentials"}, "values": {"net_doping_per_cm3": [1e+18, 1e+19, 1e+20, 1e+21], "seebeck_coefficient_microvolt_per_K": {"300 K": [701, 503, 306, 123], "600 K": [774, 576, 378, 185], "900 K": [816, 618, 420, 224]}, "seebeck_coefficient_with_scattering_by_density_of_states_microvolt_per_K": {"300 K": [653, 455, 262, 104], "600 K": [746, 547, 350, 163], "900 K": [793, 594, 397, 204]}, "seebeck_coefficient_by_axis_microvolt_per_K": {"a": {"300 K": [692, 494, 297, 106], "600 K": [754, 556, 357, 162], "900 K": [792, 594, 396, 200]}, "b": {"300 K": [704, 506, 309, 127], "600 K": [778, 580, 382, 189], "900 K": [818, 620, 422, 226]}, "c": {"300 K": [700, 502, 306, 130], "600 K": [784, 586, 388, 198], "900 K": [839, 640, 442, 250]}}, "conductivity_over_relaxation_time_1e18_per_ohm_m_s": {"300 K": [0.016, 0.16, 1.6, 14], "600 K": [0.013, 0.13, 1.3, 12], "900 K": [0.011, 0.11, 1.1, 10]}, "conductivity_over_relaxation_time_by_axis_1e18_per_ohm_m_s": {"a": {"300 K": [0.011, 0.11, 1.0, 8.4], "600 K": [0.0074, 0.074, 0.73, 6.4], "900 K": [0.0058, 0.058, 0.57, 5.2]}, "b": {"300 K": [0.032, 0.32, 3.2, 28], "600 K": [0.027, 0.27, 2.6, 25], "900 K": [0.023, 0.23, 2.3, 22]}, "c": {"300 K": [0.0053, 0.053, 0.52, 4.5], "600 K": [0.0043, 0.043, 0.43, 4.1], "900 K": [0.004, 0.04, 0.4, 3.9]}}, "fermi_level_below_the_valence_band_top_eV": {"300 K": [-0.15, -0.09, -0.03, 0.05], "600 K": [-0.36, -0.24, -0.12, 0.02], "900 K": [-0.58, -0.4, -0.22, -0.03]}, "conductivity_mass_in_electron_masses": {"300 K": [1.8, 1.8, 1.8, 2.1], "600 K": [2.2, 2.2, 2.2, 2.4], "900 K": [2.5, 2.6, 2.6, 2.7]}, "seebeck_mass_in_electron_masses": {"300 K": [5.0, 5.0, 5.0, 4.7], "600 K": [4.4, 4.4, 4.4, 4.2], "900 K": [4.1, 4.1, 4.1, 3.9]}, "highest_power_factor_over_relaxation_time_1e10_W_per_m_K2_s": {"300 K": 23, "600 K": 40, "900 K": 53}, "doping_at_that_power_factor_per_cm3": {"300 K": 5e+20, "600 K": 1e+21, "900 K": 1e+21}, "seebeck_coefficient_at_that_power_factor_microvolt_per_K": {"300 K": 169, "600 K": 185, "900 K": 224}, "gap_of_these_bands_eV": 2.67}, "ground_state": {"method": "r²SCAN", "program": "dft", "energy_above_hull_meV_per_atom": 0, "magnetic_order": "none"}, "notes_on_the_results": {"notes": ["The bands are r²SCAN's, corrected by a fit to HSE06's own levels at 50 k-points. Near the edges the fit misses a point that is left out of it by about 17 meV, on average.", "The bands have a gap of 2.67 eV, against a gap of 1.71 eV in r²SCAN with spin–orbit coupling.", "Within 0.3 eV of their top, the valence bands have maxima at a point near k = (0.5, 0.18, 0.5) (2 valleys, shared by 2 bands), at Γ (one valley, 0.01 eV lower), at a point near k = (0.36, 0.16, 0) (2 valleys, 0.13 eV lower), at Γ (one valley, 0.14 eV lower) and further off at other points. Here k is in the reciprocal axes of the conventional cell. Near the valence band's top the fit misses one of HSE06's own levels by 89 meV, so a valley there may be only the fit's, and the holes' masses and coefficients may be well off. Valleys with a barrier of under 15 meV between them count as one.", "The highest power factor is sought among the dopings of 10¹⁷ to 10²¹ per cm³ that give the coefficient the carriers' own sign, and leave the Fermi level within 0.5 eV of the gap. At 600 and 900 K it is still rising at one of those limits."]}, "run_times": {"this_property": ["r²SCAN+SOC single point with band energies, 9 runs (20 atoms, 24 k-points): from 14 s (bands at 15 k-points) to 45 s (bands at 63 k-points) on 16 vCPUs, summing to 4.9 min.", "Gaussian-process model of a hybrid's correction to the bands, 4 runs: 2 to 3 s each on 4 vCPUs (AMD EPYC), summing to 10 s.", "HSE06+SOC single point with band energies, 6 runs (20 atoms, 12 k-points, light settings): from 1.7 min to 2.8 min (both of those: bands at 6 k-points) on 32 vCPUs (Intel Xeon), summing to 13 min.", "BoltzTraP2, band interpolation and Boltzmann transport (20 atoms, 22 bands, 304 irreducible k-points): 5 s on 4 vCPUs (AMD EPYC).", "BoltzTraP2, band interpolation and search for valleys (20 atoms, 22 bands, 304 irreducible k-points): 2 s on 4 vCPUs (AMD EPYC).", "Together these used 8.5 vCPU-hours."]}}